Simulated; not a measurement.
{"formula": "Bi2MgTe4", "space_group": "R-3m", "property": "Seebeck coefficient against doping and temperature", "of": {"carriers": "holes"}, "method": {"name": "Boltzmann equation at a constant relaxation time, on HSE06's bands with spin–orbit coupling, as our own script fitted them to its levels and r²SCAN's", "program": "The DFT code and BoltzTraP2 26.3.1", "known_error": "In our tests on 16 doped crystals with gaps under 1 eV in r²SCAN, it missed 66 measured coefficients by 20 μV/K in the median, and nine in ten by under 70. Our checks add no k-points between the lines that a note describes, so a value can occasionally be off by several times what they show, above all where many bands cross near an edge, as in a supercell."}, "notes": ["The undoped values hang on the gap, and the coefficient above all on the assumption that electrons and holes have the same relaxation time. At 300 K they hold only for a perfect crystal, since a real one's defects can outnumber so few carriers.", "Each mass is that of one parabolic band with as many holes and the same conductivity or Seebeck coefficient. Those are of the holes alone, and count the undoped crystal's own among them.", "The values without an axis are for grains of all orientations side by side.", "While one sign of carrier conducts, the coefficient depends on how the relaxation time changes with energy, and not on its length. The second set of values has scattering in proportion to the density of states, which in doped crystals missed measurements by more, nearly always falling short, and sometimes had the wrong sign.", "Doping only moves the Fermi level in the static crystal's bands, which is crude at 10²¹ per cm³. Phonon drag and polarons are left out, and whether the crystal can be so doped or so heated isn't calculated.", "The remaining notes are on the crystal's structure and ground state.", "The ground state's two gaps alone don't show whether spin–orbit coupling has inverted the bands.", "Without spin–orbit coupling, the gap in r²SCAN+rVV10 of a compound of Pb, Bi or Po can be far wider than the real one, as it is in PbTe and Bi₂Te₃.", "With spin–orbit coupling a gap in r²SCAN+rVV10 is usually too narrow, unless the bands are inverted, so it needn't be nearer the real one than the gap without."], "caution": "Some of these results are doubtful; see the notes after them.", "structure": {"cell": {"a": 4.337, "c": 42.497}, "sites": [["Bi", "6c", 0, 0, 0.2455], ["Mg", "3a", 0, 0, 0], ["Te", "6c", 0, 0, 0.1282], ["Te", "6c", 0, 0, 0.3714]], "relaxed_in": "r²SCAN+rVV10", "starting_structure": "a calculated one from the Alexandria database"}, "values": {"net_doping_per_cm3": [1e+18, 1e+19, 1e+20, 1e+21], "seebeck_coefficient_microvolt_per_K": {"300 K": [398, 221, 100, 75], "600 K": [71, 327, 177, 117], "900 K": [-50, 159, 251, 148]}, "seebeck_coefficient_with_scattering_by_density_of_states_microvolt_per_K": {"300 K": [298, 123, 38, 5], "600 K": [-130, 201, 95, 15], "900 K": [-162, -56, 127, 38]}, "seebeck_coefficient_by_axis_microvolt_per_K": {"a": {"300 K": [405, 231, 113, 64], "600 K": [33, 334, 182, 102], "900 K": [-79, 131, 245, 132]}, "c": {"300 K": [376, 191, 35, 127], "600 K": [375, 291, 139, 182], "900 K": [336, 380, 291, 207]}}, "conductivity_over_relaxation_time_1e18_per_ohm_m_s": {"300 K": [0.052, 0.47, 3.6, 25], "600 K": [0.1, 0.38, 3.2, 27], "900 K": [0.56, 0.59, 3.0, 27]}, "conductivity_over_relaxation_time_by_axis_1e18_per_ohm_m_s": {"a": {"300 K": [0.058, 0.54, 4.5, 31], "600 K": [0.14, 0.47, 4.2, 32], "900 K": [0.77, 0.78, 3.9, 32]}, "c": {"300 K": [0.039, 0.35, 1.7, 13], "600 K": [0.034, 0.19, 1.3, 15], "900 K": [0.12, 0.2, 1.3, 17]}}, "undoped_seebeck_coefficient_microvolt_per_K": {"300 K": -276, "600 K": -134, "900 K": -74}, "undoped_seebeck_coefficient_with_scattering_by_density_of_states_microvolt_per_K": {"300 K": -417, "600 K": -235, "900 K": -168}, "undoped_seebeck_coefficient_by_axis_microvolt_per_K": {"a": {"300 K": -351, "600 K": -168, "900 K": -102}, "c": {"300 K": 377, "600 K": 310, "900 K": 322}}, "undoped_conductivity_over_relaxation_time_1e18_per_ohm_m_s": {"300 K": 0.0016, "600 K": 0.11, "900 K": 0.57}, "undoped_conductivity_over_relaxation_time_by_axis_1e18_per_ohm_m_s": {"a": {"300 K": 0.0022, "600 K": 0.15, "900 K": 0.8}, "c": {"300 K": 0.0005, "600 K": 0.023, "900 K": 0.11}}, "undoped_carriers_of_each_sign_per_cm3": {"300 K": 9100000000000000.0, "600 K": 9e+17, "900 K": 6e+18}, "fermi_level_below_the_valence_band_top_eV": {"300 K": [-0.05, 0.02, 0.12, 0.37], "600 K": [-0.16, -0.06, 0.09, 0.35], "900 K": [-0.19, -0.14, 0.04, 0.32]}, "conductivity_mass_in_electron_masses": {"300 K": [0.54, 0.59, 0.79, 1.1], "600 K": [0.75, 0.77, 0.88, 1.1], "900 K": [0.89, 0.89, 0.95, 1.0]}, "seebeck_mass_in_electron_masses": {"300 K": [0.48, 0.53, 0.78, 2.6], "600 K": [0.71, 0.73, 0.84, 2.2], "900 K": [0.99, 1.0, 1.1, 2.0]}, "highest_power_factor_over_relaxation_time_1e10_W_per_m_K2_s": {"300 K": 14, "600 K": 36, "900 K": 59}, "doping_at_that_power_factor_per_cm3": {"300 K": 1e+21, "600 K": 1e+21, "900 K": 1e+21}, "seebeck_coefficient_at_that_power_factor_microvolt_per_K": {"300 K": 75, "600 K": 117, "900 K": 148}, "with_a_coefficient_of_at_least_100_microvolt_per_K": {"highest_power_factor_over_relaxation_time_1e10_W_per_m_K2_s": {"300 K": 3.6}, "doping_at_that_power_factor_per_cm3": {"300 K": 9e+19}, "seebeck_coefficient_at_that_power_factor_microvolt_per_K": {"300 K": 106}}, "gap_of_these_bands_eV": 0.32}, "ground_state": {"method": "r²SCAN+rVV10", "program": "dft", "energy_above_hull_meV_per_atom": 12, "magnetic_order": "none"}, "notes_on_the_results": {"notes": ["The bands are r²SCAN's, corrected by a fit to HSE06's own levels at 40 k-points. Near the edges the fit misses a point that is left out of it by about 2 meV, on average.", "The bands have a gap of 0.32 eV, against a gap of 0.23 eV in r²SCAN with spin–orbit coupling. HSE06 was made self-consistent on a thin k-mesh, which can widen a narrow gap by about 0.05 eV.", "The sums count the calculated bands' states within 1.2 eV of the band edges, with BoltzTraP2's limit on the Fermi function's argument (fd._FD_XMAX) set to 60. For the second set, our script finds the mean squared velocity at each energy in bins of 0.005 meV, on up to eight randomly shifted k-meshes.", "BoltzTraP2 interpolated the bands from 803 k-points that symmetry leaves distinct, and misses further points near the edges by about 1 meV. The crystal's lattice planes lie up to 14.2 Å apart, so each k-point near a band edge was put on a line of 16 across the zone, at right angles to those planes. As a check, the sums were repeated with lines of half as many, and with a Fourier series that is smoother from one line to the next, each time with other random shifts. That changes the given tables of Seebeck coefficients and conductivities by 3% or less, with a coefficient's size taken as at least 86 μV/K and at most 500.", "The undoped crystal's own electrons and holes change the coefficient by 10 μV/K or more up to 10¹⁹ per cm³ at 600 K and up to 10¹⁹ at 900 K, and the second set's often at heavier doping and lower temperature too. Those values, of which some even have their sign reversed, hang on the gap, and on giving electrons and holes the same relaxation time.", "The highest power factor is sought among the dopings of 10¹⁷ to 10²¹ per cm³ that give the coefficient the carriers' own sign, and leave the Fermi level within 0.5 eV of the gap. At 300, 600 and 900 K it is still rising at one of those limits. At 300 K its coefficient is under 100 μV/K in size, so the carriers' own conduction of heat would leave a poor thermoelectric."]}, "run_times": {"this_property": ["r²SCAN single point, 2 runs (7 atoms): 7 s (49 k-points) and 12 s (196 k-points) on 4 vCPUs (AMD EPYC).", "r²SCAN single point with band energies, 3 runs (7 atoms, 49 k-points): from 8 s (bands at 12 k-points) to 16 s (bands at 43 k-points) on 4 vCPUs (AMD EPYC), summing to 39 s.", "r²SCAN+SOC single point with band energies, 3 runs (7 atoms, 49 k-points): from 11 s (bands at 24 k-points) to 24 s (bands at 66 k-points) on 16 vCPUs (Intel Xeon), summing to 53 s.", "r²SCAN+SOC single point with band energies, 2 runs (7 atoms, 49 k-points): 14 s (bands at 4 k-points) and 31 s (bands at 12 k-points) on 4 vCPUs (Intel Xeon).", "Gaussian-process model of a hybrid's correction to the bands, 3 runs: 2 to 4 s each on 4 vCPUs (Intel Xeon), summing to 8 s.", "HSE06+SOC single point with band energies, 2 runs (7 atoms, 16 k-points, light settings): 2.7 min (bands at 16 k-points) and 3.8 min (bands at 20 k-points) on 16 vCPUs (Intel Xeon).", "r²SCAN+SOC single point with band energies, 6 runs (7 atoms, 49 k-points): from 22 s (bands at 119 k-points) to 25 s (bands at 118 k-points) on 16 vCPUs (Intel Xeon), summing to 2.4 min.", "BoltzTraP2, band interpolation and Boltzmann transport, 3 runs (7 atoms, 7 bands): from 25 s (411 irreducible k-points) to 32 s (803 irreducible k-points) on 4 vCPUs (AMD EPYC), summing to 85 s.", "Together these used 2.8 vCPU-hours."]}}